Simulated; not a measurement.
{"step": "TiH(NH2)F* → TiHF* + NH2*", "face": "TiN(100)", "about": "Part of a network of reactions for the thermal atomic layer deposition of TiN on itself. The slab was cut from the crystal at rev-vdW-DF2's lattice (a = 4.230 Å), and is 6.4 Å thick, with its lowest 50% of atoms held and N and Ti outermost. In rev-vdW-DF2 it had the lowest surface energy of 6 endings with the film's own formula, of 6 low-index faces that aren't polar, each in its smallest cell. In rev-vdW-DF2's tests of this slab with Cl, CO and an adatom, a finer k-mesh than the energies' moved an energy of adsorption by up to 0.03 eV (1.4%), a wider cell (where the site was the same) by 0.010 eV (0.5%), and more held layers by 0.12 eV (6.2%), where the percentages are of those energies' mean size. Its low work function can bring the program's warning of density in the vacuum, but 7.5 Å more vacuum moved the energies of NH₃, NH₂ and Br by under 0.001 eV (0.1% of their binding). Vibrations are taken on a rigid slab, so by the reduced mass the stretch of a bond to one of its N, other than H's, can be a quarter or more too low.", "method": "Plane-wave PAW DFT in our DFT code. rev-vdW-DF2 made the structures and vibrations, from starts that learned potentials proposed, and r²SCAN+rVV10, optB88-vdW and RPBE are single points on those structures. optB88-vdW is close kin to rev-vdW-DF2, so their agreement shows little, and RPBE has no dispersion, so it binds large fragments too weakly. A star marks what is adsorbed. Each fragment is alone in its cell on a clean face, where a film that grows is crowded and rough. Energies are electronic, with no zero-point energy unless they say so. The slab is Ti48N48, with its lowest 48 atoms held, in a cell of 1.07 nm² by 22.5 Å, with a dipole correction. Its k-mesh is 2×2 shifted for structures and 3×3 for energies, which are extrapolated from a Gaussian smearing of 0.2 eV. Each energy had a search for lower electronic states. rev-vdW-DF2's also tested for a magnet, and the other methods have spin only where it found one. Wavenumbers are with the slab held still, so by the reduced mass the stretch of a bond to one of its atoms is too low, by up to about half where that atom is much the lighter. Reactants and products are each at their lowest found, and apart, from runs that aren't among those timed here. Atoms count as bonded within 1.22 times the sum of their covalent radii plus 0.1 Å, and hollows of different stacking aren't told apart.", "search": "The learned potential PET-MAD began 18 scans and 40 guesses with the bonds half made, and refined the lowest, which it also tried at 24 other places. Another learned potential climbed from 32 copies of the lowest tops. DFT tried 1 of the lowest paths, and a lower one may exist. Moves between sites and conformers are taken to be faster than the step. One calculator jumped between all these structures, which is the likely cause of any warning on its trajectory's energy.", "known_errors": ["Against 15 barriers of small molecules on Ru, Rh, Ir and NiAl, derived from measurements (three are those of functionals that match molecular beams, one of them RPBE), the mean absolute error was 0.41 eV (46% of the mean size) in rev-vdW-DF2, 0.50 (55%) in r²SCAN+rVV10, 0.35 (39%) in optB88-vdW and 0.16 (18%) in RPBE. On average rev-vdW-DF2 put the 7 from the gas 0.56 eV (77%) too low, the 5 splittings on the surface 0.29 eV (31%) too low and the 3 recombinations 0.28 eV (22%) too high. In rev-vdW-DF2, 29 differences between them of over 0.2 eV (0.87 on average) were 58% off, and 86% had the right sign. So rev-vdW-DF2 missed our pass mark (0.2 eV and 25%, with differences under 50% off and 85% right in sign). RPBE met it. Trends between faces are barely tested. No measured case had a halogen, a precursor or a large ligand, or was on Mo or a silicide.", "In all 26 whole reactions that were checked against tabulated enthalpies (of metal halides, carbonyls and RuO₄), all four methods put the way from the gaseous precursor to the film too far uphill, by a mean 1.6 to 1.9 eV a molecule (47% to 57% of the mean size). Their spread doesn't show this error, and how it's shared among the steps is unknown.", "A random 162 steps were searched again on PET-MAD alone, about three times as hard and from another seed. In rev-vdW-DF2 its top was over 0.1 eV lower (about 14% of a typical barrier) in 24, and that much higher in 11. Only 10 of the lower ones were converged saddles that lead to the products, and those were at most 0.5 eV lower.", "As a test of the program alone, VASP made r²SCAN+rVV10 single points on the same structures for 1099 steps of smaller fragments without spin. Its barriers differed from our DFT code's by a mean 0.004 eV (0.6% of their mean size), and by at most 0.03."], "outcome": "The top is a saddle that was converged on DFT's forces, with a negative curvature along its mode. DFT relaxations from its two sides gave the structures before and after it. Those could stop at 0.05 eV/Å, so either may be a shelf and no true minimum.", "top_above_the_reactants_eV": {"rev-vdW-DF2": 1.58, "r²SCAN+rVV10": 1.6, "optB88-vdW": 1.54, "RPBE": 1.61, "range": "0.07 eV, 4% of their mean size (0.06 eV without RPBE)"}, "reaction_energy_eV": {"rev-vdW-DF2": 1.46, "r²SCAN+rVV10": 1.42, "optB88-vdW": 1.39, "RPBE": 1.34, "range": "0.12 eV, 9% of their mean size (0.07 eV without RPBE)", "signs": "agree"}, "rates": {"about": "By transition-state theory, at kT/h over the highest in free energy of the top and the two sides, with no tunnelling, diffusion or count of equivalent paths. Where two fragments meet, a constant is per site, and is to be multiplied by both coverages. The adsorbate's atoms vibrate harmonically on a rigid slab, with imaginary modes and those under 50 cm⁻¹ raised to that, which understates the entropy of what is loosely bound.", "°C": [200, 300, 400], "forward": {"rev-vdW-DF2_zero_point_change_to_the_top_eV": -0.02, "rev-vdW-DF2_prefactor_over_the_top_at_300_°C_per_s": "3.2e+12", "log10_rate_constant_per_s": {"rev-vdW-DF2": [-4.2, -1.2, 0.8], "r²SCAN+rVV10": [-4.4, -1.4, 0.7], "optB88-vdW": [-3.7, -0.9, 1.1], "RPBE": [-4.6, -1.6, 0.5], "range": [0.9, 0.7, 0.6], "range_without_RPBE": [0.7, 0.5, 0.4]}}, "backward": {"rev-vdW-DF2_zero_point_change_to_the_top_eV": 0.03, "rev-vdW-DF2_prefactor_over_the_top_at_300_°C_per_s": "9.1e+11", "log10_rate_constant_per_s": {"rev-vdW-DF2": [10.5, 10.7, 10.9], "r²SCAN+rVV10": [9.8, 10.1, 10.4], "optB88-vdW": [10.1, 10.4, 10.6], "RPBE": [8.7, 9.2, 9.6], "range": [1.8, 1.5, 1.3], "range_without_RPBE": [0.7, 0.6, 0.5]}}}, "in_rev-vdW-DF2": {"apart": {"TiH(NH2)F*": "Ti to 1 N and 4 Ti; F to 1 Ti; H to 1 Ti; N to 1 Ti", "TiHF*": "Ti to 1 N and 4 Ti; F to 1 Ti; H to 1 Ti", "NH2*": "N to 1 Ti"}, "along_the_path": {"before": {"eV_against_the_top_on_the_structures_mesh": -1.45, "parting_Ti1–N4_Å": 2.01, "bonded": "Ti to 1 N and 4 Ti; F to 1 Ti; H to 1 Ti; N to 1 Ti"}, "top": {"eV_against_the_top_on_the_structures_mesh": 0.0, "parting_Ti1–N4_Å": 3.06, "bonded": "Ti to 1 N and 4 Ti; F to 1 Ti; H to 1 Ti; N to 2 Ti"}, "after": {"eV_against_the_top_on_the_structures_mesh": -0.04, "parting_Ti1–N4_Å": 3.54, "bonded": "Ti to 1 N and 4 Ti; F to 1 Ti; H to 1 Ti; N to 2 Ti"}}, "at_the_top": {"bonds_to_the_slab_Å": {"Ti1–N(s)": [1.86], "Ti1–Ti(s)": [2.71, 2.9, 2.91, 3.11], "F2–Ti(s)": [2.23], "H3–Ti(s)": [1.98], "N4–Ti(s)": [2.25, 2.34]}, "own_bonds_Å": {"Ti1–F2": 1.91, "Ti1–H3": 1.88, "N4–H5": 1.03, "N4–H6": 1.03}, "bader_charge_e": -0.62, "bader_charges_e": {"Ti1": 1.34, "F2": -0.76, "H3": -0.61, "N4": -1.21, "H5": 0.31, "H6": 0.31}, "work_function_eV": {"clean": 3.17, "with_it": 3.32}, "d_band_centre_of_the_bonded_atoms_when_clean_eV": 0.79, "largest_move_of_a_slab_atom_Å": 0.22, "wavenumbers_cm-1": "118i 114 136 148 205 231 347 358 521 562 584 650 749 951 1299 1471 3312 3415", "structure_Å": "Ti1 0.00 0.00 1.83; F2 0.18 -1.88 2.15; H3 -0.54 1.80 1.90; N4 2.60 1.62 1.83; H5 3.29 1.21 2.47; H6 1.95 2.18 2.38; Ti(s) -2.39 -0.48 -0.10; Ti(s) 0.20 -2.20 -0.05; Ti(s) 1.96 0.44 0.01; Ti(s) -0.68 2.11 -0.05; N(s) -0.22 -0.04 -0.02; Ti(s) 3.46 2.81 0.01"}}, "run_times": ["a search for a fragment's poses with the learned potential PET-MAD (102 atoms): 425 s on 16 vCPUs (AMD EPYC).", "a search for a step's saddles with the learned potential PET-MAD (102 atoms): 1,569 s on 16 vCPUs (Intel Xeon).", "rev-vdW-DF2 search for a saddle and its ends in our DFT code, with the learned potential PET-MAD choosing the steps (102 atoms): 743 s on 16 vCPUs (AMD EPYC).", "rev-vdW-DF2 relaxation of a slab in our DFT code (96 atoms): 72 s on 16 vCPUs (Intel Xeon).", "rev-vdW-DF2 single point on a slab in our DFT code, with a search for lower electronic states, 2 runs (96 atoms): 50 to 317 s each on 16 vCPUs (AMD EPYC, Intel Xeon).", "r²SCAN+rVV10 single point on a slab in our DFT code, with a search for lower electronic states, 2 runs (96 to 102 atoms): 131 to 456 s each on 16 vCPUs (AMD EPYC, Intel Xeon).", "optB88-vdW single point on a slab in our DFT code, with a search for lower electronic states, 2 runs (96 to 102 atoms): 105 to 178 s each on 16 vCPUs (Intel Xeon).", "RPBE single point on a slab in our DFT code, with a search for lower electronic states, 2 runs (96 to 102 atoms): 47 to 129 s each on 16 vCPUs (Intel Xeon).", "searches for saddles and their ends with a learned potential, and not DFT (102 atoms): 24 s on one shared H100.", "rev-vdW-DF2 single point on a slab in our DFT code, with a search for lower electronic states (102 atoms): 184 s on 32 vCPUs (AMD EPYC).", "rev-vdW-DF2 force constants of an adsorbate by finite differences in our DFT code (102 atoms): 2,447 s on 16 vCPUs (Intel Xeon)."]}